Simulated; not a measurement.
{"formula": "Sc5MnRh6", "space_group": "Immm", "property": "magnetic ground state among collinear orders", "method": {"name": "r²SCAN", "program": "dft", "known_error": "On metals of V to Ni other than oxides and halides in our tests, it told rightly whether a magnet has a net moment or is an antiferromagnet in 82 of 96, made strong magnets' net moments 14% too large on average, and gave moments to 13 of 22 that have no magnetic order. Its competing phases and elements may have used any of our builds. Put on one zero, their energies agreed within 0.13 meV per atom in nine of ten, but about one magnetic run in fifty ended in another state."}, "notes": ["The moments are spins alone, and a site's is that within a sphere whose radius is about 0.4 of its atom's shortest bond.", "A label such as Sc1 counts that element's sites, in the structure's order.", "The polarisation is averaged over about 0.1 eV.", "Moments that are too large can reverse the polarisation's sign, as they do in iron.", "In our tests r²SCAN made most magnetic metals' net moments too large, a few by over half. A weak moment can be several times too large, and even a large one may not be real."], "caution": "Some of these results are doubtful; see the notes after them.", "values": {"magnetic_order": "ferromagnetic", "kind_of_order_is_decided_in_this_method": true, "net_moment_μB_per_formula_unit": 4.59, "magnetisation_T": 0.28, "site_moments_μB": {"Sc1": -0.05, "Sc2": -0.05, "Sc3": -0.05, "Mn": 4.12, "Rh1": 0.24, "Rh2": 0.14}, "spin_polarisation_at_fermi_level_percent": 19, "list_of_orders": [{"order": "parallel spins", "energy_meV_per_magnetic_atom": 0}, {"order": "spins opposed in none of the Mn–Mn pairs at 4.49 Å, none at 6.39 Å and half at 7.78 Å", "energy_meV_per_magnetic_atom": 22}, {"order": "spins opposed in none of the Mn–Mn pairs at 4.49 Å, none at 6.39 Å and all at 7.78 Å", "energy_meV_per_magnetic_atom": 30}, {"order": "spins opposed in none of the Mn–Mn pairs at 4.49 Å, all at 6.39 Å and half at 7.78 Å", "energy_meV_per_magnetic_atom": 41}, {"order": "spins opposed in all of the Mn–Mn pairs at 4.49 Å, none at 6.39 Å and half at 7.78 Å", "energy_meV_per_magnetic_atom": 58}]}, "structure": {"cell": {"a": 4.491, "b": 6.387, "c": 13.469}, "sites": [["Sc", "2a", 0, 0, 0], ["Sc", "4i", 0, 0, 0.3405], ["Sc", "4j", 0.5, 0, 0.1689], ["Mn", "2d", 0.5, 0, 0.5], ["Rh", "4h", 0, 0.2526, 0.5], ["Rh", "8l", 0, 0.25, 0.1663]], "relaxed_in": "r²SCAN", "starting_structure": "a calculated one from the Alexandria database"}, "ground_state": {"method": "r²SCAN", "program": "dft", "energy_above_hull_meV_per_atom": 3}, "notes_on_the_results": {"notes": ["By their coarse meshes of k-points, the list's energies can be several meV off.", "This is the lowest state found from six collinear starts. The list's distances and energies, per Mn, are from rougher runs with fewer k-points, on the structure relaxed from parallel spins. With the two compared states relaxed and with the full k-points, the best other state (spins opposed in none of the pairs at 4.49 Å, none at 6.39 Å and all at 7.78 Å) lies 23 meV per Mn higher. The list leaves out further states, from +71 up."]}}